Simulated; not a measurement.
{"title": "Diffusion of Bi through orthorhombic MoN, by Mo vacancies", "series": ["Bi in conducting nitrides, on a metal's site", "Guests in orthorhombic MoN, on the Mo site"], "method": "Plane-wave PAW DFT in our DFT code, in a neutral periodic cell of the ideal crystal, of fixed size, at 0 K, with no zero-point energy or spin–orbit coupling. The learned potential PET-OMat-S 1.0 proposed starting structures, and gives none of the values. r²SCAN relaxed them with quicker settings: a 2×2×2 k-mesh, a smearing of 0.2 eV, coarser grids, larger cores for a host's late metals, and plane waves that fade out around 390 eV. r²SCAN's energies are single points at those structures, on a 7×7×6 mesh (interpolated from a coarser one) with that cutoff at 510 eV and a search for lower electronic and magnetic states, and are extrapolated from a smearing of 0.1 eV to none. PBEsol, RPBE and optB86b-vdW gave single points on the coarse mesh, with spin only where r²SCAN has moments and with those structures stretched to each one's own lattice, and take r²SCAN's correction for the mesh.", "search": "The potential found 24 forms and tried 113 paths between them. r²SCAN then made 19 relaxations, screened the saddles that could matter by single points, and made 7 climbing-image elastic bands, from bent starts. No saddle's vibrations were calculated. The search allows one vacancy, within 4.8 Å of the guest, and at most one host atom on a wrong site, so it leaves out clusters of vacancies. This is diffusion through the perfect lattice, while in a real film grain boundaries are often much faster.", "definitions": "The migration barrier is the highest saddle of the lowest path found on which the guest can travel without end, over the defect's lowest form. The pair has to travel as a whole, so the vacancy must also get round the guest, or leave it and come back. A binding energy is positive where the two attract. The activation energies are the highest saddle over the lone guest on its site, with and without the cost of making the vacancy, and hold at low temperature while few guests are paired. But where a vacancy costs less than the binding energy, most guests on these sites are paired in equilibrium, so the one with equilibrium vacancies counts from the pair, and equals the migration barrier. Clusters aren't allowed for. A guest that prefers another sort of site has to pay that difference too. A removed host atom goes to a reservoir at either of two limits. Each is where the host meets that pure element (body-centred cubic Mo; N₂ gas) or, if that comes first, where the other element's vacancies cost nothing. Each method has its own limits, which are named as in r²SCAN. These are outer bounds, which ignore antisites, the host's other compounds and any that the guest would form. A relaxation volume is by how much the defect would swell the crystal at a fixed shape (which the bulk modulus also assumes), and directions are on the conventional cell's three axes.", "known_errors": "Against measurements, the main method's activation energies with equilibrium vacancies, taken at a pure element's chemical potential or midway between the two and not at these records' narrower limits, were 51% off on average (2.25 eV, and at worst 101% too high, for Mo in MoSi₂) for 10 cases in TiC, ZrC, NbC, NiAl, MoSi₂, TiSi₂, CoSi₂ and TiN, and 9 were too high. That misses our mark for the values. The other functionals erred alike. The cell's size and the search's limits explain a part. The rest, which wasn't tested, is probably that real samples are off stoichiometry, and diffuse by clusters of defects or along boundaries. So diffusion in a real film may be many decades faster. The barrier wasn't checked apart from the other terms. In tests, a final mesh 1.6 times as dense moved 9 barriers by 0.01 eV on average (0.4% of their size, and 0.03 eV at most), and 21 vacancies' formation energies by 0.03 eV on average (1.4% of their size, and 0.13 eV at most). Cells of twice the size moved 14 barriers by 0.09 eV on average (3.0% of their size, and 0.39 eV at most), and 12 vacancies' formation energies by 0.07 eV on average (2.3% of their size, and 0.29 eV at most). VASP in our DFT code's place moved 7 barriers by 0.01 eV on average (0.3% of their size, and 0.02 eV at most), and 4 vacancies' formation energies by 0.01 eV on average (0.3% of their size, and 0.02 eV at most). The search can miss a lower path or form. Of 53 routes that a test searched again, twice as hard and with other potentials, 4 ended with a saddle or a resting form over 0.1 eV lower, and 2 with one that much higher, by up to 23% of the barrier. Binding energies are less sure in proportion. The denser mesh moved 7 of them by 0.03 eV on average (9% of their size, and 0.06 eV at most), and the larger cells moved 10 by 0.04 eV (10%, and 0.14 eV at most).", "doubts": ["Some of these results are doubtful; see the notes after them."], "host": {"name": "orthorhombic MoN", "structure": "MnP type, a distortion of the NiAs stacking, as a model of the hexagonal δ phase, which is unstable at 0 K in r²SCAN", "space_group": "Pnma (62)", "r²SCAN lattice constants, Å": [5.619, 2.854, 5.016], "r²SCAN bulk modulus, GPa": 355, "supercell": "96 sites, at least 10.24 Å from their images", "formation energy, eV per atom": {"r²SCAN": -0.51, "PBEsol": -0.61, "RPBE": -0.22, "optB86b-vdW": -0.59}, "r²SCAN mean Bader charges, e": {"Mo": 1.48, "N": -1.48}, "r²SCAN chemical potentials, in eV from the pure elements'": {"Mo-rich": {"Mo": 0.0, "N": -1.03}, "N-rich": {"Mo": -1.03, "N": 0.0}}}, "values": {"migration barrier, eV": {"r²SCAN": 3.09, "PBEsol": 3.38, "RPBE": 3.07, "optB86b-vdW": 3.24}, "vacancy's formation energy, eV": {"against pure Mo": {"r²SCAN": 1.04, "PBEsol": 1.07, "RPBE": 0.53, "optB86b-vdW": 1.07}, "Mo-rich": {"r²SCAN": 1.04, "PBEsol": 1.07, "RPBE": 0.53, "optB86b-vdW": 1.07}, "N-rich": {"r²SCAN": 0.01, "PBEsol": 0.0, "RPBE": 0.09, "optB86b-vdW": 0.0}}, "activation energy with equilibrium vacancies, eV": {"Mo-rich": {"r²SCAN": 3.09, "PBEsol": 3.38, "RPBE": 3.07, "optB86b-vdW": 3.24}, "N-rich": {"r²SCAN": 3.09, "PBEsol": 3.38, "RPBE": 3.07, "optB86b-vdW": 3.24}}, "binding energy of the lowest pair, eV": {"r²SCAN": 1.49, "PBEsol": 1.19, "RPBE": 1.24, "optB86b-vdW": 1.23}, "activation energy at a fixed concentration of vacancies, eV": {"r²SCAN": 1.6, "PBEsol": 2.19, "RPBE": 1.82, "optB86b-vdW": 2.01}, "r²SCAN binding energy of a pair 4.04 Å apart, partly with the quicker settings, eV": 0.18, "the path's highest hop that moves the guest": {"in which": "the guest moves 1.79 Å", "its top over the lowest pair, eV": {"r²SCAN": 0.45, "PBEsol": 0.47, "RPBE": 0.41, "optB86b-vdW": 0.45}}, "directions": "That barrier is for travel along [0 1 0] or any equivalent. A vacancy that goes further than 4.8 Å from the guest wasn't tried, and might open more directions at that barrier.", "migration barrier in all three dimensions (an upper bound), eV": {"r²SCAN": 3.89, "PBEsol": 3.86, "RPBE": 3.57, "optB86b-vdW": 3.8}, "agreement": "r²SCAN, PBEsol, RPBE and optB86b-vdW put the migration barrier from 3.07 to 3.38 eV, a spread of 10% of r²SCAN's value."}, "rates": {"about": "Each is log₁₀ of a rate in s⁻¹, as ν exp(−E/kT) with that functional's energy. ν is 6.9 THz, the frequency in a sine-shaped well of the limiting hop's r²SCAN height, length and mass. That leaves out the entropy and the number of equivalent hops, which can add two or more decades, and an error of 0.1 eV is 0.75 decades at 400 °C.", "one pair's passages over the highest saddle": {"100 °C": {"r²SCAN": -28.9, "PBEsol": -32.8, "RPBE": -28.6, "optB86b-vdW": -30.9}, "400 °C": {"r²SCAN": -10.3, "PBEsol": -12.5, "RPBE": -10.1, "optB86b-vdW": -11.4}, "800 °C": {"r²SCAN": -1.7, "PBEsol": -3.0, "RPBE": -1.6, "optB86b-vdW": -2.4}}}, "the lowest form, in r²SCAN": {"form": "The guest is on a site of Mo, 0.43 Å from its centre. Empty site: Mo (2.2 Å from the guest).", "guest's nearest atoms' distances, Å": {"N": [2.24, 2.27, 2.38, 2.41, 2.55, 2.63], "Mo": [2.76, 2.84]}, "guest's Bader charge, e": 1.49, "guest's Bader volume, Å³": 15.7, "guest's moment, μB": 0.0, "relaxation volume, Å³": 6.8, "atoms around the guest (x y z from it, Å)": "N -1.79 -1.30 0.35; N 1.86 0.29 1.26; N 1.42 -1.27 -1.42; N -1.59 1.75 0.43; N 1.39 1.68 -1.33; N -1.38 0.25 -2.23; Mo 0.01 1.83 2.07; Mo 0.02 -2.81 -0.44; Mo 2.85 0.20 -0.66; Mo -2.85 0.31 -0.65; N -1.32 0.28 2.86; Mo 0.00 3.16 -0.35; N 1.47 -2.58 1.14; Mo 0.03 -1.24 -3.13"}, "the highest saddle, in r²SCAN": {"on a hop in which": "an atom of Mo moves 1.8 Å", "that atom's nearest atoms' distances, Å": {"N": [1.97, 2.0, 2.0, 2.46], "Mo": [2.53]}, "guest's nearest atoms' distances, Å": {"N": [2.25, 2.32, 2.38, 2.41, 2.43, 2.47], "Mo": [2.68, 2.84]}, "guest's Bader charge, e": 1.47, "guest's Bader volume, Å³": 15.2, "guest's moment, μB": 0.03, "relaxation volume, Å³": 9.7, "atoms around the guest (x y z from it, Å)": "N -1.56 -1.52 0.57; N -1.64 1.57 0.48; N 1.51 -1.41 -1.18; N 1.46 1.48 -1.21; N -1.32 0.03 -2.04; N 2.07 0.07 1.36; Mo 0.59 0.63 2.54; Mo -2.80 -0.02 -0.48; Mo 0.09 -2.96 -0.18; Mo 2.96 0.09 -0.51; Mo 0.09 3.03 -0.21; N -1.25 0.02 3.03; Mo 0.12 -1.35 -2.99; Mo 0.11 1.43 -2.96; N 1.47 2.77 1.39; N 1.57 -2.79 1.32"}, "path": {"about": "Energies here are r²SCAN's with the quicker settings, over form A, which is the lowest with the final ones. These hops can be repeated without end, and each round advances the guest by 1.43 Å along [0 1 0] on average.", "forms": {"A": {"energy, eV": 0.0, "form": "The guest is on a site of Mo, 0.43 Å from its centre. Empty site: Mo (2.2 Å from the guest)."}, "B": {"energy, eV": 2.41, "form": "The guest is on a site of Mo, 0.28 Å from its centre. Empty or shared sites: Mo (2.4 Å from the guest), Mo (2.4 Å from the guest). An atom of Mo (2.7 Å from the guest) lies off the sites, 1.99 Å from an atom of N."}}, "hops": [{"from": "A", "to": "B", "in which": "an atom of Mo moves 1.8 Å", "top, eV": 3.06}, {"from": "B", "to": "A", "in which": "an atom of Mo moves 1.8 Å", "top, eV": 3.06}, {"from": "A", "to": "A", "in which": "the guest moves 1.79 Å", "top, eV": 0.45}]}, "notes_on_the_results": {"doubts": ["With the quicker settings the perfect supercell distorts by itself, and gains 0.07 eV. Its defects may distort it differently, so their energies are uncertain by about that much.", "The final run for another saddle fell 0.13 eV into another electronic or magnetic state, and the atoms weren't relaxed again."]}, "run_times": ["r²SCAN relaxation of the perfect supercell, in our DFT code (96 atoms): 48 s on 16 vCPUs (AMD EPYC).", "r²SCAN single points at the full cutoff, on the fine mesh with a search for lower electronic states, and on the coarse mesh, in our DFT code, 2 runs (95 to 96 atoms): 509 to 607 s each on 16 vCPUs (AMD EPYC).", "single points in PBEsol, RPBE, optB86b-vdW, in our DFT code, 2 runs (95 to 96 atoms): 63 to 98 s each on 8 vCPUs (AMD EPYC).", "relaxations of a reference crystal or molecule in each functional, in our DFT code, 8 runs (1 to 8 atoms): 6 to 66 s each on 8 vCPUs (AMD EPYC).", "a search for forms and paths with the learned potential PET-OMat-S 1.0, which only proposes structures (95 atoms): 671 s on 8 vCPUs (Intel Xeon).", "a stretch of the search for the lowest path, which is many r²SCAN relaxations and elastic bands, in our DFT code (95 atoms): 205 s on one H100.", "r²SCAN single points at the full cutoff, on the fine mesh with a search for lower electronic states, and on the coarse mesh, in our DFT code, 7 runs (95 to 96 atoms): 32 to 55 s each on one H100.", "single points in PBEsol, RPBE, optB86b-vdW, in our DFT code, 2 runs (95 to 96 atoms): 9 to 115 s each on one H100.", "a search for single sites' forms with the learned potential PET-OMat-S 1.0, which only proposes structures, 2 runs (95 to 96 atoms): 77 to 493 s each on 4 vCPUs (AMD EPYC).", "r²SCAN relaxations of one site, in our DFT code, 2 runs (95 to 96 atoms): 68 to 122 s each on 8 vCPUs (AMD EPYC, AMD EPYC 9755)."]}